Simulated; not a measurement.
{"formula": "TlAlF4", "space_group": "P4/mmm", "property": "relaxed structure and formation energy", "method": {"name": "r²SCAN", "program": "our DFT code", "known_error": "On oxides and halides in our tests, it missed measured formation enthalpies by 0.07 eV per atom and volumes by 1% on average. Its competing phases and elements may have used any of our builds. Put on one zero, their energies agreed within 0.13 meV per atom in nine of ten, but about one magnetic run in fifty ended in another state."}, "notes": ["A learned potential took the relaxation's first steps, and DFT finished it. No distortion of lower symmetry was looked for, except any that an order of spins or orbitals brings, so the crystal may be unstable against one.", "The values with spin–orbit coupling rest on a further run, with no atom moved. All the others leave it out. In our tests on six compounds, our DFT code and VASP differed by 0.01 eV per atom on average in the coupling's effect on the formation energy.", "The hull is built from a list of measured and predicted phases of these elements, in the same method. Most of those were relaxed by a learned potential and then loosely by DFT, which in a few left the potential's cell as it was.", "Without spin–orbit coupling, which lowers free atoms of Tl, Pb, Bi and Po, the cohesive energy is too high.", "A label such as F1 counts that element's sites, in the structure's order.", "The formation energy is relative to hcp Tl, fcc Al and F₂ molecules.", "A real form can lie above another if it is made at high pressure or temperature. DFT can also misrank two forms, as r²SCAN puts rutile above anatase, and hcp Co above bcc.", "Without spin–orbit coupling, the gap in r²SCAN of a halide of Tl or Pb is typically about 10% too narrow.", "With spin–orbit coupling a gap in r²SCAN is usually too narrow, so it needn't be nearer the real one than the gap without."], "caution": "Some of these results are doubtful; see the notes after them.", "values": {"formation_energy_eV_per_atom": -3.256, "energy_above_hull_meV_per_atom": 7, "cohesive_energy_eV_per_atom": 4.79, "band_gap_eV": 4.75, "gap_is_direct": false, "least_direct_gap_eV": 4.85, "density_g_per_cm3": 6.08, "volume_Å3_per_atom": 13.99, "magnetic_order": "none", "formation_energy_with_spin_orbit_eV_per_atom": -3.222, "band_gap_with_spin_orbit_eV": 4.49, "least_direct_gap_with_spin_orbit_eV": 4.58, "dimensions_of_bonding": 3, "is_polar": false, "nearest_neighbours_Å": {"Al–F": 1.77, "Tl–F": 2.93}, "neighbours": {"Tl": "8 F at 2.93 Å [distorted TlF₈ cube]", "Al": "6 F (2 at 1.77 and 4 at 1.82 Å) [AlF₆ octahedron]", "F1": "2 Al at 1.82 Å (180° apart)", "F2": "1 Al at 1.77 Å and 4 Tl at 2.93 Å"}, "shortest_distances_of_other_pairs_Å": {"Tl–Tl": 3.65, "Al–Al": 3.65}, "lowest_mixture_of_other_formulas": [{"formula": "Tl3AlF6", "space_group": "Pnma", "share_of_atoms": 0.556, "formation_energy_eV_per_atom": -2.735, "structure_is_by_analogy": true}, {"formula": "AlF3", "space_group": "R-3c", "share_of_atoms": 0.444, "formation_energy_eV_per_atom": -3.87, "structure_is_from": "the Materials Project"}], "energy_above_that_mixture_meV_per_atom": -16}, "measured": ["Measured: density 6.09 g/cm³ (tetragonal).", "Measured: volume 14.23 Å³/atom (diffraction)."], "structure": {"cell": {"a": 3.645, "c": 6.317}, "sites": [["Tl", "1a", 0, 0, 0], ["Al", "1d", 0.5, 0.5, 0.5], ["F", "2e", 0, 0.5, 0.5], ["F", "2h", 0.5, 0.5, 0.2195]], "relaxed_in": "r²SCAN", "before_relaxation": {"source": "a calculated one from the Materials Project", "space_group": "P4/mmm", "cell": {"a": 3.636, "c": 6.306}, "sites": [["Tl", "1a", 0, 0, 0], ["Al", "1d", 0.5, 0.5, 0.5], ["F", "2e", 0, 0.5, 0.5], ["F", "2h", 0.5, 0.5, 0.2186]]}}, "notes_on_the_results": {"notes": ["Through its 8 F, Tl shares faces with 4 Tl, edges with 4 Tl, and corners with 8 Al. Through its 6 F, Al shares corners with 8 Tl and 4 Al (Al–F–Al 180°).", "The crystal lies 7 meV per atom above another structure of this formula, one from the Materials Project in space group C2/c. That structure has a formation energy of −3.263 eV per atom and 13.6 Å³ per atom, and is listed with 12 atoms in its primitive cell. On its own mesh of k-points, that structure's gap is 5.0 eV in r²SCAN. The Materials Project or the COD lists a sample in that space group.", "The relaxed crystal is itself among the listed phases, one from the Materials Project, and the Materials Project or the COD lists a sample in its space group.", "No moments survive from a start with parallel spins.", "The band gap is indirect, from R to X. The least direct gap lies at X."]}, "run_times": {"relaxation_and_ground_state": ["Our DFT code, r²SCAN single point, 2 runs (6 atoms): 6 s (100 k-points, spin-polarised) and 6 s (64 k-points) on 4 vCPUs (AMD EPYC).", "Our DFT code, r²SCAN relaxation, 2 runs (6 atoms): 9 s (100 k-points, 7 steps) and 9 s (400 k-points, 2 steps) on 4 vCPUs (AMD EPYC).", "Our DFT code, r²SCAN single point with band energies, 3 runs (6 atoms, 100 k-points): from 5 s (bands at 15 k-points) to 8 s (bands at 90 k-points) on 4 vCPUs (AMD EPYC), summing to 18 s.", "Our DFT code, r²SCAN+SOC single point with band energies (6 atoms, 64 k-points, bands at 11 k-points): 9 s on 4 vCPUs (AMD EPYC).", "Our DFT code, r²SCAN+SOC single point with band energies (6 atoms, 64 k-points, with a search for the band edges over many further k-points): 6 s on 16 vCPUs (AMD EPYC).", "Together these used 5.4 vCPU-minutes."]}}